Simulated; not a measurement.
{"formula": "HfTi3O8", "space_group": "P-1", "property": "Seebeck coefficient against doping and temperature", "of": {"carriers": "holes"}, "method": {"name": "Boltzmann equation at a constant relaxation time, on r²SCAN's bands with spin–orbit coupling", "program": "The DFT code and BoltzTraP2 26.3.1", "known_error": "In our only tests with gaps over 1 eV in r²SCAN, on three oxides and TiCoSb, whose gaps reach 2.2 eV, it fell short of all 14 measured coefficients, typically by a third. Our checks add no k-points between the lines that a note describes, so a value can occasionally be off by several times what they show, above all where many bands cross near an edge, as in a supercell."}, "notes": ["Each mass is that of one parabolic band with as many holes and the same conductivity or Seebeck coefficient.", "The values without an axis are for grains of all orientations side by side. In so low a symmetry the axes are the conductivity's principal ones, which are found anew at each doping and temperature.", "While one sign of carrier conducts, the coefficient depends on how the relaxation time changes with energy, and not on its length. The second set of values has scattering in proportion to the density of states, which in doped crystals missed measurements by more, nearly always falling short, and sometimes had the wrong sign.", "Doping only moves the Fermi level in the static crystal's bands, which is crude at 10²¹ per cm³. Phonon drag and polarons are left out, and whether the crystal can be so doped or so heated isn't calculated.", "The remaining notes are on the crystal's structure and ground state.", "The gap in r²SCAN is typically 20 to 30% too narrow, by our tests."], "caution": "Some of these results are doubtful; see the notes after them.", "values": {"net_doping_per_cm3": [1e+18, 1e+19, 1e+20, 1e+21], "seebeck_coefficient_microvolt_per_K": {"300 K": [655, 458, 271, 120], "600 K": [762, 563, 367, 179], "900 K": [806, 607, 409, 215]}, "seebeck_coefficient_with_scattering_by_density_of_states_microvolt_per_K": {"300 K": [556, 358, 171, 74], "600 K": [686, 488, 294, 132], "900 K": [750, 551, 355, 171]}, "seebeck_coefficient_by_axis_microvolt_per_K": {"best conducting": {"300 K": [614, 417, 230, 99], "600 K": [740, 542, 347, 177], "900 K": [800, 602, 405, 217]}, "second": {"300 K": [707, 509, 315, 130], "600 K": [778, 580, 382, 181], "900 K": [809, 610, 412, 213]}, "third": {"300 K": [725, 527, 333, 141], "600 K": [780, 582, 383, 180], "900 K": [810, 611, 412, 213]}}, "conductivity_over_relaxation_time_1e18_per_ohm_m_s": {"300 K": [0.015, 0.15, 1.4, 11], "600 K": [0.011, 0.11, 1.1, 10], "900 K": [0.0097, 0.097, 0.96, 9.1]}, "conductivity_over_relaxation_time_by_axis_1e18_per_ohm_m_s": {"best conducting": {"300 K": [0.026, 0.25, 2.3, 14], "600 K": [0.015, 0.15, 1.5, 12], "900 K": [0.012, 0.12, 1.2, 11]}, "second": {"300 K": [0.012, 0.12, 1.2, 13], "600 K": [0.012, 0.12, 1.2, 11], "900 K": [0.01, 0.1, 1.0, 10]}, "third": {"300 K": [0.0066, 0.066, 0.68, 8.1], "600 K": [0.0072, 0.072, 0.72, 7.2], "900 K": [0.0065, 0.065, 0.64, 6.2]}}, "fermi_level_below_the_valence_band_top_eV": {"300 K": [-0.13, -0.07, -0.01, 0.08], "600 K": [-0.33, -0.21, -0.09, 0.05], "900 K": [-0.55, -0.37, -0.19, 0.01]}, "conductivity_mass_in_electron_masses": {"300 K": [1.9, 1.9, 2.0, 2.5], "600 K": [2.5, 2.5, 2.5, 2.7], "900 K": [2.9, 2.9, 2.9, 3.1]}, "seebeck_mass_in_electron_masses": {"300 K": [3.5, 3.5, 3.7, 4.5], "600 K": [4.0, 4.0, 4.0, 4.0], "900 K": [3.7, 3.7, 3.7, 3.6]}, "highest_power_factor_over_relaxation_time_1e10_W_per_m_K2_s": {"300 K": 17, "600 K": 33, "900 K": 42}, "doping_at_that_power_factor_per_cm3": {"300 K": 8e+20, "600 K": 1e+21, "900 K": 1e+21}, "seebeck_coefficient_at_that_power_factor_microvolt_per_K": {"300 K": 137, "600 K": 179, "900 K": 215}, "gap_of_these_bands_eV": 2.87}, "structure": {"cell": {"a": 4.891, "b": 5.16, "c": 9.853, "alpha": 91.16, "beta": 90.99, "gamma": 99.23}, "sites": [["Hf", "2i", 0.2148, 0.2923, 0.228], ["Ti", "2i", 0.2172, 0.2761, 0.7245], ["Ti", "2i", 0.2349, 0.7904, 0.5234], ["Ti", "2i", 0.2372, 0.7901, 0.0265], ["O", "2i", 0.0377, 0.0412, 0.3764], ["O", "2i", 0.0461, 0.0427, 0.8702], ["O", "2i", 0.0598, 0.5562, 0.3781], ["O", "2i", 0.0687, 0.5327, 0.881], ["O", "2i", 0.4231, 0.6312, 0.6524], ["O", "2i", 0.4411, 0.1368, 0.5934], ["O", "2i", 0.4409, 0.6567, 0.1605], ["O", "2i", 0.4441, 0.1448, 0.0863]], "relaxed_in": "r²SCAN", "starting_structure": "an ordered model of a disordered alloy, made by putting other elements into a structure from the Materials Project or the Crystallography Open Database and relaxing it with the learned potential PET-OMat"}, "ground_state": {"method": "r²SCAN", "program": "dft", "energy_above_hull_meV_per_atom": 50, "magnetic_order": "none"}, "notes_on_the_results": {"notes": ["The bands have a gap of 2.87 eV, against a gap of 2.87 eV without spin–orbit coupling.", "Within 0.3 eV of their top, the valence bands have maxima at Γ (one valley), at Γ (one valley, 0.06 eV lower), at the zone-boundary point k = (0, 0, 0.5) (one valley, 0.15 eV lower) and at the zone-boundary point k = (0, 0, 0.5) (one valley, 0.29 eV lower). Here k is in the reciprocal axes of the conventional cell. Valleys with a barrier of under 15 meV between them count as one. Where two bands cross, the interpolation can make the crossing look like a valley.", "The sums count the calculated bands' states within 1.2 eV of the band edges, with BoltzTraP2's limit on the Fermi function's argument (fd._FD_XMAX) set to 60. For the second set, our script finds the mean squared velocity at each energy in bins of 0.005 meV, on up to eight randomly shifted k-meshes.", "BoltzTraP2 interpolated the bands from 2,260 k-points that symmetry leaves distinct, and misses further points near the edges by about 2 meV. The crystal's lattice planes lie up to 9.8 Å apart, so each k-point near a band edge was put on a line of 16 across the zone, at right angles to those planes. As a check, the sums were repeated with lines of half as many, and with a Fourier series that is smoother from one line to the next, each time with other random shifts. That changes the given tables of Seebeck coefficients and conductivities by 1% or less, with a coefficient's size taken as at least 86 μV/K and at most 500.", "The highest power factor is sought among the dopings of 10¹⁷ to 10²¹ per cm³ that give the coefficient the carriers' own sign, and leave the Fermi level within 0.5 eV of the gap. At 600 and 900 K it is still rising at one of those limits."]}, "run_times": {"this_property": ["r²SCAN+SOC single point with band energies, 15 runs (24 atoms, 40 k-points): from 38 s (bands at 52 k-points) to 2.2 min (bands at 169 k-points) on 16 vCPUs, summing to 25 min.", "BoltzTraP2, band interpolation and Boltzmann transport, 3 runs (24 atoms, 25 bands): from 32 s (1,132 irreducible k-points) to 64 s (2,260 irreducible k-points) on 4 vCPUs (Intel Xeon), summing to 2.5 min.", "BoltzTraP2, band interpolation and search for valleys (24 atoms, 25 bands, 404 irreducible k-points): 6 s on 4 vCPUs (AMD EPYC).", "Together these used 6.8 vCPU-hours."]}}